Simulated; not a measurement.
{"title": "The residual resistivity of HfSi (FeB type) with Si on sites of Hf, 6.2 for each 100 of all its sites, which is 12% of its Hf sites", "composition, at.%": {"Hf": 43.8, "Si": 56.2}, "the perfect crystal": "HfSi (FeB type), Pnma (62)", "series": ["The residual resistivity of HfSi (FeB type) with Si on sites of Hf", "The residual resistivity of HfSi (FeB type) with defects, about 6 for each 100 of all the crystal's sites", "The residual resistivity of silicides with Si on sites of the other element, about 6 for each 100 of all the crystal's sites"], "method": "The Kubo–Greenwood formula, summed by our own script on the levels and velocities of plane-wave PAW DFT in VASP 6.6.1, in r²SCAN, PBEsol and LDA, all on structures that PBEsol relaxed at 400 eV on 2×2×2 k-points. Each method has one self-consistent run on each cell, on 8 other inequivalent k-points, at 400 eV, with a Gaussian smearing of 0.1 eV and the PBE PAW datasets Si and Hf_pv. The runs have no spin, and no moments were tried. A periodic cell conducts perfectly by itself, so each one's conductivity, as a mean over directions, was summed with an added scattering rate η of 0.1 to 0.5 eV (a Lorentzian's half width), and fitted to 1/(ρ + aη) + cη. The result is the cells' mean ρ, and the extrapolation is our own. The atoms are at rest, so it leaves out phonons, as well as grain boundaries, surfaces, spin–orbit coupling and localisation beyond the cell.", "structures found by": "Three supercells of different shapes each had 96 Hf and 96 Si sites. In each, 12 random Hf atoms were replaced by Si. Each cell was shaken and relaxed on the learned potential PET-MAD, and PBEsol then relaxed its atoms and its cell. The disorder is frozen in, and wasn't annealed. We didn't calculate whether the crystal would hold so much, or would hold it in this form, so a real film may instead have other defects, clusters or a second phase.", "our tests": "We compared about 680 of our results with about 3 defects for each 100 sites, in PBEsol, with the dilute limit by another method and program, which they needn't match exactly. In hosts with ample carriers, about 530 defects with no spin gave a median of 0.99 times that limit, with four fifths between 0.78 and 1.22 times, and all between 0.3 and 2.5. Another 70 weak scatterers, whose limit is under 5 µΩ·cm, gave 0.8 to 2.3 times, and 34 that were run with spin 0.2 to 1.9. In semimetals and other hosts with few carriers, 46 gave 0.1 to 3.3 times. That leaves out the cases that we call unresolved and ten whose guests lay in another place, and no larger amount was compared. The functionals share these errors, so their spread is no bound on them.", "lab check": "This method narrowly passed its lab check on crystals. r²SCAN (or PBEsol, for three with moments) was off by a factor of 1.32 on average, where our limit for passing is 1.35, against the measured residual resistivities of 21 crystals with 2 to 26% of vacancies or solutes. It gave 0.6 to 1.3 times the measured value, but 3.5 times for one nitride whose perfect crystal is unstable. It put in the right order all ten pairs that differ only in amount, and whose measured values differ by over 20%. None had interstitials or exchanged atoms, and none was of NiAl, TiN, Ru, Mo, Rh or Ir.", "doubts": ["The perfect crystal should give zero, but gives 17 µΩ·cm in r²SCAN, 18 µΩ·cm in PBEsol and 18 µΩ·cm in LDA, as the fit can take low transitions between a crystal's own bands for scattering. This value may be too high by about as much.", "Spin–orbit coupling, which these values lack, raised the resistivity of a lone defect of their sort by 59% in our other runs.", "Some of these results are doubtful; see the notes after them."], "results": {"r²SCAN": {"the residual resistivity, in µΩ·cm": 155, "the same from each cell alone, µΩ·cm": [155, 147, 163], "the same from η of 0.2 to 0.6 eV, µΩ·cm": 160, "the same for the perfect crystal, which should give zero, µΩ·cm": 16.7, "states at the Fermi level, per eV and atom": 0.33, "the perfect crystal's states there": 0.18}, "PBEsol": {"the residual resistivity, in µΩ·cm": 154, "the same from each cell alone, µΩ·cm": [154, 145, 161], "the same from η of 0.2 to 0.6 eV, µΩ·cm": 158, "the same for the perfect crystal, which should give zero, µΩ·cm": 17.6, "states at the Fermi level, per eV and atom": 0.36, "the perfect crystal's states there": 0.21}, "LDA": {"the residual resistivity, in µΩ·cm": 155, "the same from each cell alone, µΩ·cm": [155, 147, 163], "the same from η of 0.2 to 0.6 eV, µΩ·cm": 159, "the same for the perfect crystal, which should give zero, µΩ·cm": 18.0, "states at the Fermi level, per eV and atom": 0.36, "the perfect crystal's states there": 0.21}}, "the methods' range, as % of their mean": 1, "the resistivity over the number of defects for each 100 of all the sites, µΩ·cm": {"r²SCAN": 25, "PBEsol": 25, "LDA": 25}, "each element's rough share of the states at the Fermi level within the atoms' spheres, in r²SCAN, %": {"Hf": 80, "Si": 20}, "the relaxed cells, in PBEsol": {"density, g/cm³": 9.35, "the perfect crystal's density, g/cm³": 10.3, "swelling over the perfect crystal with as many sites, % by volume (unsure by 0.5 points or more)": 0.0, "the largest principal strain of any cell against the perfect crystal, at equal volumes, % (unsure by up to 2 points)": 0.8, "rms move of the atoms from their sites, Å": 0.26, "shortest and typical distance from an atom of the first element to the nearest of the second, Å": {"Hf–Hf": [3.23, 3.3], "Hf–Si": [2.61, 2.67], "Si–Si": [2.29, 2.42]}}, "the first cell": {"vectors, Å": [[-13.671, -0.025, -0.022], [-0.027, -14.967, 0.039], [0.026, -0.041, 15.652]], "atoms, Å": [["Si", -3.0, -10.43, 4.5], ["Si", -3.72, -8.42, 0.76], ["Si", -0.23, -8.37, 1.93], ["Si", -6.55, -10.27, 3.36], ["Si", -4.46, -8.48, 7.85], ["Si", -3.34, -10.24, 9.67], ["Si", -3.65, -8.43, 5.71], ["Si", -0.42, -8.45, 7.2], ["Si", -6.51, -10.31, 8.57], ["Si", -2.13, -11.25, 12.55], ["Si", -3.11, -10.3, 14.94], ["Si", -3.01, -9.18, 11.8], ["Si", -0.37, -8.53, 12.35], ["Si", -6.58, -10.31, 13.78], ["Si", -0.97, -4.11, 4.68], ["Si", -3.05, -6.44, 4.51], ["Si", -3.7, -4.67, 0.76], ["Si", -0.13, -4.75, 1.76], ["Si", -6.54, -6.56, 3.38], ["Si", -1.07, -4.6, 10.26], ["Si", -3.29, -6.7, 9.81], ["Si", -3.77, -4.7, 5.99], ["Si", -0.19, -4.85, 6.97], ["Si", -6.88, -6.36, 8.83], ["Si", -5.39, -7.92, 9.95], ["Si", -3.1, -6.58, 14.93], ["Si", -3.83, -4.84, 11.17], ["Si", -0.24, -4.7, 12.45], ["Si", -6.49, -6.61, 13.81], ["Si", -3.13, -2.85, 4.5], ["Si", -3.69, -0.95, 0.75], ["Si", -0.27, -0.89, 1.9], ["Si", -6.53, -2.8, 3.33], ["Si", -3.07, -2.88, 9.72], ["Si", -3.7, -0.93, 5.94], ["Si", -0.26, -0.93, 7.15], ["Si", -6.6, -2.83, 8.57], ["Si", -3.07, -2.83, 14.93], ["Si", -3.75, -0.92, 11.14], ["Si", -0.27, -1.0, 12.32], ["Si", -6.52, -2.85, 13.77], ["Si", -0.96, -12.15, 5.04], ["Si", -3.05, -13.98, 4.54], ["Si", -3.73, -12.15, 0.77], ["Si", -0.33, -12.16, 1.91], ["Si", -6.57, -14.03, 3.35], ["Si", -3.09, -14.08, 9.71], ["Si", -3.78, -12.19, 6.01], ["Si", -0.27, -12.18, 7.29], ["Si", -6.65, -14.05, 8.42], ["Si", -6.0, -14.05, 10.68], ["Si", -3.12, -14.08, 14.95], ["Si", -3.88, -12.35, 11.16], ["Si", -13.58, -12.05, 12.1], ["Si", -6.53, -14.08, 13.79], ["Si", -10.01, -10.23, 4.47], ["Si", -10.66, -8.34, 0.77], ["Si", -7.14, -8.41, 1.91], ["Si", -13.49, -10.36, 3.41], ["Si", -10.21, -10.4, 9.65], ["Si", -10.62, -8.38, 5.99], ["Si", -7.16, -8.43, 7.15], ["Si", -13.32, -10.35, 8.52], ["Si", -12.69, -9.86, 10.76], ["Si", -9.94, -10.31, 14.97], ["Si", -10.58, -8.47, 11.2], ["Si", -7.08, -8.39, 12.3], ["Si", -13.35, -10.34, 13.83], ["Si", -12.91, -6.66, 0.39], ["Si", -9.94, -6.53, 4.48], ["Si", -10.62, -4.72, 0.7], ["Si", -7.12, -4.67, 1.89], ["Si", -13.58, -6.3, 3.55], ["Si", -7.69, -4.48, 10.21], ["Si", -12.73, -7.07, 5.89], ["Si", -9.88, -6.55, 9.75], ["Si", -10.61, -4.74, 5.91], ["Si", -7.15, -4.67, 7.07], ["Si", -0.03, -6.35, 8.81], ["Si", -9.94, -6.58, 14.93], ["Si", -10.55, -4.75, 11.17], ["Si", -6.95, -4.8, 12.4], ["Si", -13.42, -6.63, 13.72], ["Si", -9.96, -2.82, 4.48], ["Si", -10.52, -0.93, 0.7], ["Si", -7.12, -0.94, 1.86], ["Si", -13.29, -2.78, 3.26], ["Si", -9.82, -2.97, 9.69], ["Si", -10.55, -0.94, 5.93], ["Si", -7.15, -0.97, 7.04], ["Si", -13.47, -2.95, 8.53], ["Si", -9.91, -2.87, 14.92], ["Si", -10.47, -1.05, 11.12], ["Si", -7.03, -0.95, 12.27], ["Si", -13.33, -2.84, 13.79], ["Si", -9.98, -14.04, 4.48], ["Si", -10.53, -12.16, 0.74], ["Si", -7.15, -12.15, 1.89], ["Si", -13.48, -13.98, 3.43], ["Si", -11.11, -12.25, 8.14], ["Si", -10.09, -14.04, 9.71], ["Si", -10.52, -12.14, 5.83], ["Si", -7.18, -12.14, 7.09], ["Si", -13.25, -14.03, 8.63], ["Si", -9.94, -14.08, 14.94], ["Si", -10.65, -12.17, 11.19], ["Si", -7.07, -12.25, 12.3], ["Si", -13.37, -14.07, 13.77], ["Hf", -2.22, -10.26, 1.96], ["Hf", -4.62, -8.42, 3.27], ["Hf", -1.21, -8.38, 4.57], ["Hf", -5.65, -10.28, 0.67], ["Hf", -2.31, -10.3, 7.19], ["Hf", -1.24, -8.47, 9.79], ["Hf", -5.64, -10.27, 5.91], ["Hf", -4.63, -8.45, 13.76], ["Hf", -1.18, -8.45, 15.06], ["Hf", -5.66, -10.32, 11.15], ["Hf", -2.22, -6.54, 1.95], ["Hf", -4.66, -4.69, 3.27], ["Hf", -5.63, -6.55, 0.69], ["Hf", -2.36, -6.57, 7.24], ["Hf", -4.67, -4.68, 8.49], ["Hf", -5.66, -6.59, 5.93], ["Hf", -2.18, -6.58, 12.39], ["Hf", -4.57, -4.7, 13.74], ["Hf", -1.17, -4.71, 15.0], ["Hf", -2.15, -2.84, 1.99], ["Hf", -4.61, -0.93, 3.28], ["Hf", -1.18, -0.98, 4.58], ["Hf", -5.62, -2.81, 0.65], ["Hf", -2.2, -2.85, 7.14], ["Hf", -4.66, -0.94, 8.49], ["Hf", -1.17, -0.95, 9.77], ["Hf", -5.63, -2.82, 5.85], ["Hf", -2.18, -2.87, 12.35], ["Hf", -4.58, -1.0, 13.7], ["Hf", -1.16, -0.95, 15.01], ["Hf", -5.58, -2.86, 11.1], ["Hf", -2.24, -14.03, 1.98], ["Hf", -4.67, -12.17, 3.29], ["Hf", -5.65, -14.03, 0.68], ["Hf", -2.21, -14.03, 7.2], ["Hf", -4.69, -12.26, 8.53], ["Hf", -1.24, -12.14, 9.85], ["Hf", -5.69, -14.04, 5.86], ["Hf", -2.15, -14.06, 12.41], ["Hf", -4.61, -12.19, 13.74], ["Hf", -1.2, -12.19, 15.02], ["Hf", -9.07, -10.27, 1.97], ["Hf", -11.56, -8.35, 3.36], ["Hf", -8.06, -8.42, 4.61], ["Hf", -12.48, -10.34, 0.69], ["Hf", -9.12, -10.3, 7.19], ["Hf", -11.6, -8.29, 8.51], ["Hf", -8.17, -8.58, 9.8], ["Hf", -12.52, -10.34, 5.91], ["Hf", -9.02, -10.35, 12.42], ["Hf", -11.45, -8.44, 13.75], ["Hf", -8.04, -8.44, 15.04], ["Hf", -9.03, -6.53, 1.97], ["Hf", -11.41, -4.69, 3.23], ["Hf", -8.01, -4.67, 4.55], ["Hf", -9.04, -6.57, 7.18], ["Hf", -11.48, -4.77, 8.45], ["Hf", -9.03, -6.56, 12.41], ["Hf", -11.43, -4.74, 13.71], ["Hf", -7.99, -4.73, 15.01], ["Hf", -12.51, -6.59, 11.14], ["Hf", -9.05, -2.81, 1.94], ["Hf", -11.44, -0.91, 3.24], ["Hf", -8.04, -0.94, 4.53], ["Hf", -12.44, -2.76, 0.64], ["Hf", -9.06, -2.82, 7.13], ["Hf", -11.45, -1.08, 8.48], ["Hf", -8.03, -0.9, 9.75], ["Hf", -12.46, -2.81, 5.85], ["Hf", -8.97, -2.9, 12.37], ["Hf", -11.4, -0.99, 13.66], ["Hf", -8.0, -0.97, 14.98], ["Hf", -12.47, -2.89, 11.05], ["Hf", -9.06, -14.03, 1.96], ["Hf", -11.45, -12.15, 3.25], ["Hf", -8.06, -12.14, 4.55], ["Hf", -12.47, -14.03, 0.67], ["Hf", -9.12, -14.03, 7.18], ["Hf", -8.06, -12.2, 9.79], ["Hf", -12.48, -14.01, 5.94], ["Hf", -9.06, -14.08, 12.4], ["Hf", -11.41, -12.22, 13.76], ["Hf", -8.02, -12.21, 15.02], ["Hf", -12.44, -14.2, 11.15]]}, "notes_on_the_results": {"doubts": ["In the relaxation up to 13 of a cell's atoms on sites moved by over 0.6 Å, so many of its defects may have changed their form, and the name says only how they began.", "A relaxation stopped early, with forces of up to 0.10 eV/Å and pressures of up to 0.1 GPa."]}, "run_times": ["relaxations with the learned potential PET-MAD, and not DFT, 4 runs (192 atoms): 21 to 61 s each on 4 vCPUs (AMD EPYC).", "PBEsol relaxation, in VASP, 9 runs (192 atoms): 1,083 to 6,367 s each on 32 vCPUs (AMD EPYC, Intel Xeon).", "r²SCAN single point with optical matrix elements, in VASP, 6 runs (192 atoms): 1,324 to 3,236 s each on 32 vCPUs (AMD EPYC, Intel Xeon).", "PBEsol single point with optical matrix elements, in VASP, 6 runs (192 atoms): 999 to 2,725 s each on 32 vCPUs (AMD EPYC, Intel Xeon).", "LDA single point with optical matrix elements, in VASP, 6 runs (192 atoms): 951 to 2,381 s each on 32 vCPUs (AMD EPYC, Intel Xeon)."]}